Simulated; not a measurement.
{"formula": "Sc2Mg3Al2", "space_group": "Cmmm", "property": "Bader charges", "method": {"name": "r²SCAN, with Bader's analysis of the density", "program": "our DFT code", "known_error": "In our tests on over 100 crystals, our DFT code's and VASP's mean charges of an element differed by 0.01 e in the median, and by about 0.3 e at most, in perchlorates, where our DFT code's match a calculation with all the electrons."}, "notes": ["Sites are numbered by element in the order of the structure's list, and are given only where an element's atoms differ by 0.05 e or more.", "A Bader charge is not an oxidation state: in a salt it's usually smaller, and in an alloy it also counts how the atoms share the space.", "Our own script averages the atoms' charges, and gives any maximum of the density on a bond between two like atoms of a non-metal or metalloid to those atoms.", "Electrons between the atoms, as in an electride, count as an atom's unless the density has a maximum there."], "values": {"mean_charges_e": {"Sc": 1.22, "Mg": 0.15, "Al": -1.43}, "charges_of_unlike_sites_e": {"Mg1": -0.19, "Mg2": 0.31}, "mean_basin_volumes_Å3": {"Sc": 14.4, "Mg": 21.3, "Al": 27.5}}, "structure": {"cell": {"a": 4.352, "b": 20.795, "c": 3.264}, "sites": [["Sc", "4i", 0, 0.1643, 0], ["Mg", "2a", 0, 0, 0], ["Mg", "4j", 0, 0.4217, 0.5], ["Al", "4j", 0, 0.2846, 0.5]], "relaxed_in": "r²SCAN", "starting_structure": "a calculated one from the Alexandria database"}, "ground_state": {"method": "r²SCAN", "program": "our DFT code", "energy_above_hull_meV_per_atom": 27, "magnetic_order": "none"}, "run_times": {"this_property": ["Our DFT code, r²SCAN single point with Bader charges (7 atoms, 624 k-points): 22 s on 4 vCPUs (AMD EPYC)."]}}